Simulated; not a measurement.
{"formula": "Sc3CNS", "space_group": "P-3m1", "property": "electric field gradients and quadrupole couplings", "method": {"name": "r²SCAN", "program": "dft", "known_error": "In our tests on 74 crystals, none a known magnet or with a U, 83 quadrupole couplings lay typically 10% from the measured ones, but small ones can be far off, and in four salts with nearly degenerate d orbitals Fe's Mössbauer splittings were mostly 1.6 to 3 times too large."}, "notes": ["The gradients are for atoms at rest. Vzz is the tensor's principal value of largest size. A coupling is the size of eQVzz/h, for the isotope's tabulated quadrupole moment Q (Stone, IAEA, INDC(NDS)-0833, 2021). A site's number counts its element's sites in the structure's order.", "The gradients are those of the magnetic state, whose order, uneven filling of the orbitals or slight distortion can give a site a gradient or an asymmetry that the structure's symmetry forbids. Where it makes a site's atoms differ, the largest is given. An NQR line leaves out the hyperfine field of that order, which would split it."], "caution": "Some of these results are doubtful; see the notes after them.", "structure": {"cell": {"a": 3.346, "c": 17.237}, "sites": [["Sc", "1a", 0, 0, 0], ["Sc", "1b", 0, 0, 0.5], ["Sc", "2d", "1/3", "2/3", 0.1437], ["Sc", "2d", "1/3", "2/3", 0.3513], ["C", "2d", "1/3", "2/3", 0.5825], ["N", "2d", "1/3", "2/3", 0.9244], ["S", "2c", 0, 0, 0.2417]], "relaxed_in": "r²SCAN", "starting_structure": "a calculated one from the Open Quantum Materials Database"}, "values": {"sites": {"Sc1": {"Vzz_1e21_V_per_m2": 0.6, "asymmetry": 0.0, "Vzz_axis": "along c", "isotope": "45Sc", "quadrupole_coupling_size_MHz": 3.19, "highest_NQR_line_MHz": 0.684}, "Sc2": {"Vzz_1e21_V_per_m2": -1.23, "asymmetry": 0.0, "Vzz_axis": "along c", "isotope": "45Sc", "quadrupole_coupling_size_MHz": 6.55, "highest_NQR_line_MHz": 1.4}, "Sc3": {"Vzz_1e21_V_per_m2": -0.03}, "Sc4": {"Vzz_1e21_V_per_m2": 1.36, "asymmetry": 0.0, "Vzz_axis": "along c", "isotope": "45Sc", "quadrupole_coupling_size_MHz": 7.22, "highest_NQR_line_MHz": 1.55}, "C": {"Vzz_1e21_V_per_m2": -0.21, "asymmetry": 0.0}, "N": {"Vzz_1e21_V_per_m2": -0.22, "asymmetry": 0.0, "isotope": "14N", "quadrupole_coupling_size_MHz": 0.109, "highest_NQR_line_MHz": 0.082}, "S": {"Vzz_1e21_V_per_m2": 2.6, "asymmetry": 0.0, "isotope": "33S", "quadrupole_coupling_size_MHz": 4.36, "highest_NQR_line_MHz": 2.18}}}, "ground_state": {"method": "r²SCAN", "program": "dft", "energy_above_hull_meV_per_atom": 120, "magnetic_order": "ferromagnetic", "kind_of_order_is_decided_in_this_method": false}, "notes_on_the_results": {"notes": ["At C, N and S, a coarser mesh of k-points may change the gradient by up to a quarter, or by 0.04 × 10²¹ V/m² where it is small.", "At Sc3 the asymmetry comes out as 0.00, with Vzz along c, and 45Sc's coupling and highest NQR line as 0.153 and 0.033 MHz. Only Vzz is given as a value, and it shows only that the gradient is near zero, since in a metal so small a one may be mostly the k-mesh's noise.", "The remaining notes are on the crystal's structure and ground state.", "The magnetic order is undecided, since no order with opposed spins was tried. DFT often gives a metal weak moments that the real one lacks, so this one's may not be real."]}, "run_times": {"this_property": ["r²SCAN single point with electric field gradients, 2 runs (12 atoms, spin-polarised): 19 s (576 k-points) and 28 s (1,444 k-points) on 16 vCPUs (AMD EPYC)."]}}